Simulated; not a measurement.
{"material": "amorphous SiO₂/largely crystalline HfO₂ with an oxide layer of 50% Al and 50% Na", "family": "dipole layers between amorphous silica and largely crystalline hafnia", "design": {"dopant": "Na", "codopant": "Al", "share": 50}, "added_cations_1e14_per_cm2": {"Al": 3.63, "Na": 3.63}, "method": "Learned potentials made this structure. NEP89 quenched the two films, and PET-MAD relaxed them, and then, with every mass set to 25 u, melted the middle of the stack at 5000 K, held it at 3200 K for 4.5 ps, cooled it to 1400 K in 9 ps and then to 100 K, and relaxed it. r²SCAN at 500 eV (PAW, Γ point, dipole correction) then relaxed it for up to 12 steps, towards 0.12 eV/Å. Atoms tagged 0 stayed where the potentials put them, and those tagged 2 moved as one body. The undoped stacks' and crystalline oxides' values were calculated beforehand in the DFT code, with the same PAW files. A threshold shift is the vacuum step of a blank, which is the same stack with a layer of HfO₂, less this stack's.", "check_against_measurements": "This method missed its check: for six elements, differences between mean shifts were 0.32 V off, where 0.25 was allowed and predicting no change gives 0.44. That supports a large change's direction, and not its size. The other quantities are unchecked. Measured with Al alone, in other stacks: +40 mV for each 10¹⁴/cm² (Suarez-Segovia et al., IEEE Electron Device Letters), and +0.12 V for 0.56 nm of its oxide (Zheng et al., IEEE Transactions on Electron Devices, 2022). No measured shift was compared for Na.", "limits": "There is no silicon channel, gate metal or fixed charge, and the layer was put at the interface by hand. The potentials have no explicit long-range electrostatics. PET-MAD's energies favour large dipoles more than r²SCAN's do, so it probably exaggerates differences between layers. The slab's free faces can set its gap. The melt's height is fixed by an assumed volume for each oxide, which the added thickness mostly repeats.", "note": "This is one small glass. Its step scatters from glass to glass by 0.6 to 1.2 V, depending on the layer, so only the mean of many is a prediction. A state's shares are as the DFT code divides it among the atoms, and another division would give other shares.", "zero_of_the_shifts": "The blank only adds HfO₂ to HfO₂, which should shift nothing, yet its vacuum step lies 0.26 ± 0.05 V from that of the stack with no layer, for an unknown cause. So the zero of these shifts is unsure by about that much, and those from the blank were mostly more negative than the measured ones.", "threshold_shift_of_all_cells_V": {"mean": -0.811, "standard_error": 0.077, "cells": 125, "mean_from_the_stack_with_no_layer": -0.545}, "r2SCAN": {"vacuum_step_hafnia_less_silica_eV": -0.679, "slab_gap_eV": 4.081, "highest_filled_state_shares": {"O": 0.95, "Si": 0.0, "Hf": 0.05, "Na": 0.0, "Al": 0.0}, "lowest_empty_state_shares": {"O": 0.42, "Si": 0.0, "Hf": 0.53, "Na": 0.03, "Al": 0.01}, "threshold_shift_V": -0.735, "largest_force_left_eV_per_angstrom": 0.108, "dopants": {"Al": {"effective_coordination_number": 3.94, "oxygen_bond_angstrom": 1.768, "share_of_its_oxygens_on_Si": 0.36, "share_of_its_oxygens_on_Hf": 0.64}, "Na": {"effective_coordination_number": 3.7, "oxygen_bond_angstrom": 2.362, "share_of_its_oxygens_on_Si": 0.2, "share_of_its_oxygens_on_Hf": 0.8}}, "Si_O_Si_bridges": 45, "oxygens_on_one_Si": 6, "O_O_bonds": 0}, "structure_from_the_learned_potentials": {"cell_angstrom": [10.5, 10.5, 28.0], "elements": "O O O O O Si Si O Si Si Si O Si Si O O O Si O Si Si O O Si Si Si O O O O O Si O O O O O O O O Si O O O Si O O O O O O O O Si O O O Si Si O Si Si Si O Si O Si O O O O O Hf O O O Hf O Hf O O O O O O O Hf O O O Hf Hf O O O O Hf O O O O O O Hf Hf O Hf O Hf O O Hf O O Hf Hf O O Hf O Hf O Hf O Hf O Hf O O Hf O Hf O O Hf O O O O O O O Hf Hf Na O Al O O O O Na O Na O Al O Al Na Al", "tags": "1010110000001111001011010011000100110011101000010101110010110100101101102112222212121122122122212121111111122221112221122112111222121212212112111111111111111111", "positions_angstrom": [[9.836, 7.452, 10.516], [6.463, 9.793, 5.142], [8.216, 6.022, 12.071], [7.145, 3.904, 5.523], [4.416, 3.534, 14.177], [9.365, 0.79, 8.92], [5.062, 9.721, 5.98], [4.737, 3.018, 6.066], [2.286, 0.317, 6.059], [1.471, 7.931, 7.328], [6.609, 5.971, 8.415], [3.157, 4.156, 7.796], [1.839, 5.405, 11.953], [9.518, 5.977, 11.112], [1.239, 8.113, 8.894], [2.221, 3.98, 12.605], [5.326, 6.929, 8.04], [5.747, 4.28, 6.257], [2.475, 0.601, 12.306], [3.699, 2.698, 7.255], [0.333, 8.66, 10.098], [6.427, 2.607, 12.849], [3.79, 0.089, 5.423], [5.793, 3.976, 13.525], [8.681, 3.822, 6.09], [6.807, 9.943, 8.409], [10.0, 10.022, 9.734], [4.174, 9.194, 11.398], [4.597, 8.189, 5.87], [6.177, 4.528, 7.808], [0.676, 4.201, 8.434], [3.703, 1.729, 9.86], [8.748, 3.639, 7.71], [8.982, 10.395, 5.202], [0.192, 5.387, 12.025], [6.64, 5.95, 10.019], [1.889, 9.407, 6.771], [8.011, 6.479, 7.694], [9.765, 2.212, 9.659], [7.729, 0.699, 8.92], [2.164, 4.214, 9.131], [4.516, 2.015, 8.474], [5.768, 5.181, 12.434], [9.978, 0.842, 7.419], [9.97, 1.032, 5.803], [5.452, 10.163, 7.519], [8.366, 7.775, 5.38], [2.503, 2.83, 9.94], [2.732, 6.909, 7.076], [1.478, 9.006, 11.204], [0.962, 0.732, 5.195], [4.837, 0.659, 13.847], [4.673, 1.74, 11.171], [2.77, 9.993, 11.179], [9.45, 2.54, 5.443], [2.49, 1.681, 6.933], [6.255, 7.758, 11.938], [7.912, 9.303, 5.721], [5.791, 9.141, 11.248], [6.347, 9.126, 9.722], [9.066, 6.73, 6.434], [6.678, 6.235, 11.606], [4.341, 6.862, 6.731], [4.889, 5.607, 5.826], [5.562, 1.268, 12.466], [9.337, 5.275, 5.753], [9.728, 3.714, 8.971], [6.43, 10.47, 11.97], [0.046, 7.358, 6.764], [2.234, 5.357, 10.311], [9.205, 4.838, 9.993], [7.828, 9.237, 7.354], [9.573, 9.428, 21.318], [1.724, 5.244, 17.903], [0.885, 7.31, 15.299], [0.186, 0.679, 21.039], [6.905, 7.678, 22.409], [5.754, 2.428, 22.848], [4.314, 2.426, 21.329], [2.945, 9.42, 22.791], [7.018, 2.308, 18.298], [0.501, 5.929, 22.854], [1.765, 4.422, 15.355], [5.754, 5.932, 22.848], [4.342, 6.492, 16.43], [9.492, 2.448, 19.232], [6.906, 4.179, 22.414], [2.944, 5.923, 22.802], [4.994, 1.055, 16.732], [0.187, 4.177, 21.042], [9.571, 2.429, 21.321], [6.363, 6.529, 16.052], [2.908, 0.677, 20.843], [5.434, 4.176, 21.033], [2.945, 2.419, 22.807], [9.827, 0.995, 16.862], [9.572, 5.929, 21.317], [4.281, 2.3, 19.26], [0.502, 2.426, 22.858], [9.996, 2.344, 14.582], [7.255, 1.789, 15.525], [7.05, 10.242, 17.696], [8.02, 6.703, 14.91], [0.678, 2.913, 16.275], [6.018, 3.175, 16.543], [6.517, 7.377, 17.941], [6.293, 10.379, 15.617], [5.435, 7.675, 21.023], [4.317, 5.925, 21.328], [2.911, 7.664, 20.843], [8.193, 2.432, 22.786], [4.341, 7.549, 18.35], [4.267, 3.818, 17.054], [4.168, 5.812, 19.22], [1.654, 7.674, 22.428], [1.652, 4.174, 22.434], [8.162, 4.178, 20.829], [6.55, 4.49, 14.888], [8.397, 7.782, 18.603], [8.161, 0.683, 20.829], [6.902, 0.679, 22.412], [9.135, 5.974, 19.109], [8.645, 0.78, 18.481], [8.193, 9.429, 22.779], [8.485, 4.134, 18.536], [6.968, 4.802, 17.35], [5.409, 0.77, 18.643], [2.909, 4.166, 20.85], [0.503, 9.426, 22.856], [4.318, 9.425, 21.32], [8.313, 10.045, 14.951], [1.654, 0.674, 22.43], [2.244, 1.859, 14.762], [0.19, 7.679, 21.034], [3.066, 3.944, 18.607], [5.754, 9.428, 22.842], [8.194, 5.932, 22.781], [5.986, 8.476, 15.537], [8.164, 7.676, 20.827], [4.559, 9.498, 19.119], [2.578, 7.923, 17.601], [5.432, 0.678, 21.027], [9.276, 8.178, 14.977], [2.242, 6.29, 16.385], [8.942, 4.603, 14.561], [10.311, 8.502, 13.352], [2.71, 3.481, 14.201], [1.781, 2.511, 17.873], [2.279, 6.715, 12.785], [9.378, 8.122, 16.98], [9.365, 9.53, 19.214], [0.662, 2.123, 12.406], [2.958, 0.282, 9.768], [1.555, 0.738, 19.137], [2.442, 9.356, 14.407], [1.469, 8.042, 13.695], [9.629, 3.951, 16.936], [2.985, 0.443, 13.986], [1.371, 9.408, 16.47], [8.915, 1.206, 15.298]]}, "structure_after_r2SCAN": {"cell_angstrom": [10.5, 10.5, 28.0], "elements": "O O O O O Si Si O Si Si Si O Si Si O O O Si O Si Si O O Si Si Si O O O O O Si O O O O O O O O Si O O O Si O O O O O O O O Si O O O Si Si O Si Si Si O Si O Si O O O O O Hf O O O Hf O Hf O O O O O O O Hf O O O Hf Hf O O O O Hf O O O O O O Hf Hf O Hf O Hf O O Hf O O Hf Hf O O Hf O Hf O Hf O Hf O Hf O O Hf O Hf O O Hf O O O O O O O Hf Hf Na O Al O O O O Na O Na O Al O Al Na Al", "tags": "1010110000001111001011010011000100110011101000010101110010110100101101102112222212121122122122212121111111122221112221122112111222121212212112111111111111111111", "positions_angstrom": [[9.837, 7.446, 10.45], [6.463, 9.793, 5.142], [8.263, 6.033, 12.053], [7.145, 3.904, 5.523], [4.478, 3.436, 13.962], [9.367, 0.787, 8.922], [5.062, 9.721, 5.98], [4.737, 3.018, 6.066], [2.286, 0.317, 6.059], [1.471, 7.931, 7.328], [6.609, 5.971, 8.415], [3.157, 4.156, 7.796], [1.895, 5.386, 11.896], [9.557, 5.983, 11.087], [1.254, 8.123, 8.888], [2.249, 3.941, 12.506], [5.326, 6.929, 8.04], [5.747, 4.28, 6.257], [2.526, 0.585, 12.249], [3.699, 2.698, 7.255], [0.345, 8.661, 10.091], [6.529, 2.549, 12.718], [3.79, 0.089, 5.423], [5.874, 3.903, 13.396], [8.681, 3.822, 6.09], [6.807, 9.943, 8.409], [10.014, 10.025, 9.729], [4.202, 9.158, 11.348], [4.597, 8.189, 5.87], [6.177, 4.528, 7.808], [0.676, 4.201, 8.434], [3.693, 1.706, 9.843], [8.748, 3.639, 7.71], [8.982, 10.395, 5.202], [0.25, 5.415, 11.983], [6.682, 5.956, 10.003], [1.889, 9.407, 6.771], [8.011, 6.479, 7.694], [9.774, 2.209, 9.651], [7.73, 0.697, 8.92], [2.166, 4.194, 9.116], [4.516, 2.015, 8.474], [5.817, 5.142, 12.352], [9.978, 0.842, 7.419], [9.97, 1.032, 5.803], [5.452, 10.163, 7.519], [8.366, 7.775, 5.38], [2.481, 2.797, 9.912], [2.732, 6.909, 7.076], [1.512, 8.983, 11.179], [0.962, 0.732, 5.195], [4.89, 0.611, 13.754], [4.692, 1.717, 11.123], [2.803, 9.963, 11.134], [9.45, 2.54, 5.443], [2.49, 1.681, 6.933], [6.282, 7.738, 11.929], [7.912, 9.303, 5.721], [5.817, 9.107, 11.215], [6.368, 9.076, 9.69], [9.066, 6.73, 6.434], [6.728, 6.228, 11.586], [4.341, 6.862, 6.731], [4.889, 5.607, 5.826], [5.608, 1.235, 12.391], [9.337, 5.275, 5.753], [9.731, 3.708, 8.969], [6.478, 10.441, 11.891], [0.046, 7.358, 6.764], [2.277, 5.354, 10.259], [9.217, 4.825, 9.997], [7.828, 9.237, 7.354], [9.778, 9.395, 21.097], [1.891, 5.24, 17.758], [0.943, 7.23, 15.152], [0.391, 0.645, 20.817], [7.11, 7.645, 22.188], [5.959, 2.395, 22.627], [4.519, 2.393, 21.107], [3.15, 9.386, 22.569], [7.192, 2.233, 18.144], [0.706, 5.895, 22.633], [1.856, 4.373, 15.222], [5.959, 5.898, 22.627], [4.455, 6.457, 16.234], [9.68, 2.408, 19.014], [7.111, 4.146, 22.193], [3.149, 5.89, 22.581], [5.154, 1.007, 16.581], [0.392, 4.143, 20.82], [9.776, 2.395, 21.1], [6.47, 6.439, 15.915], [3.113, 0.643, 20.622], [5.639, 4.143, 20.811], [3.15, 2.386, 22.586], [9.987, 0.948, 16.648], [9.777, 5.895, 21.096], [4.484, 2.282, 19.038], [0.707, 2.392, 22.637], [10.106, 2.294, 14.37], [7.393, 1.726, 15.358], [7.226, 10.169, 17.52], [8.142, 6.577, 14.816], [0.794, 2.817, 16.112], [6.152, 3.09, 16.409], [6.671, 7.32, 17.762], [6.46, 10.3, 15.488], [5.64, 7.641, 20.802], [4.522, 5.891, 21.106], [3.116, 7.631, 20.621], [8.398, 2.399, 22.565], [4.463, 7.518, 18.165], [4.395, 3.793, 16.814], [4.36, 5.765, 19.008], [1.859, 7.64, 22.206], [1.857, 4.14, 22.213], [8.367, 4.145, 20.608], [6.63, 4.394, 14.753], [8.55, 7.757, 18.402], [8.366, 0.649, 20.608], [7.107, 0.646, 22.19], [9.295, 5.949, 18.873], [8.821, 0.742, 18.296], [8.398, 9.396, 22.558], [8.647, 4.1, 18.341], [7.09, 4.727, 17.207], [5.588, 0.724, 18.477], [3.114, 4.133, 20.629], [0.708, 9.393, 22.634], [4.524, 9.391, 21.099], [8.443, 9.985, 14.765], [1.859, 0.641, 22.208], [2.325, 1.82, 14.684], [0.395, 7.646, 20.812], [3.233, 3.918, 18.401], [5.959, 9.395, 22.62], [8.399, 5.899, 22.56], [6.139, 8.408, 15.359], [8.369, 7.643, 20.605], [4.733, 9.452, 18.917], [2.701, 7.88, 17.418], [5.637, 0.645, 20.805], [9.349, 8.086, 14.81], [2.362, 6.248, 16.211], [9.07, 4.504, 14.432], [10.377, 8.389, 13.182], [2.786, 3.427, 14.078], [1.922, 2.494, 17.708], [2.392, 6.68, 12.71], [9.541, 8.152, 16.794], [9.562, 9.496, 19.005], [0.712, 2.083, 12.294], [2.971, 0.252, 9.721], [1.764, 0.687, 18.913], [2.466, 9.317, 14.32], [1.537, 7.994, 13.585], [9.753, 3.909, 16.724], [3.048, 0.395, 13.923], [1.263, 9.252, 16.427], [9.044, 1.148, 15.09]]}, "run_times": ["melt and quench of 2 cells with the learned potential PET-MAD, 64 runs (160 atoms): 2,497 to 6,176 s each on 4 vCPUs (AMD EPYC, Intel Xeon).", "r²SCAN relaxation, 125 runs (160 atoms): 102 to 936 s each on 16 vCPUs (AMD EPYC, Intel Xeon).", "HSE06 single point, 4 runs (160 atoms): 386 to 855 s each on 16 vCPUs (AMD EPYC, Intel Xeon)."]}